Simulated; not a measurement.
{"series": "Al in place of the oxide's cation, in a stack of orthorhombic Hf₀.₅Zr₀.₅O₂ between TiN(111) electrodes with 5.6 more O per nm², by its depth", "what_changes": "its depth", "about": "These values are gathered from the members' own records, and the series may have further members that aren't given here. A pair of members is compared in the methods that have both. The methods disagree on it if two put it in opposite orders, each by more than any stated margin, and it's otherwise too close to tell if one is within that margin. Signs are counted likewise. A percentage is null where the mean size is within the margin. Agreement between methods doesn't show that they're right.", "quantities": [{"quantity": "the formation energy at the electrode's Fermi level, with atoms from their elements, in eV", "methods_and_checks": ["Plane-wave PAW DFT, with waves that fade out about a cutoff of 510 eV and end at 561, a shifted 2×2×1 k-mesh and 0.2 eV of Gaussian smearing, extrapolated to none. The meta-GGA r²SCAN relaxed all the atoms, and so did the screened hybrid HSE06 for a defect that was put over 3.5 Å into the oxide. The other values, with the meta-GGA LAK's and the GGA PBEsol's, are single points on r²SCAN's structures. Each functional's last run had a search for lower electronic states, and a free spin unless a note says otherwise. A hybrid gives the oxide the widest gap of these, and is the least suited to the metal. Against 10 measured barriers for electrons, in stacks with stoichiometric interfaces, HSE06 was 1.34 eV off on average (42% of their size), mostly too low. That failed our check, as it did no better between like cases than predicting no change. Against 8 measured barriers for electrons, in stacks with oxidised interfaces, HSE06 was 0.80 eV off on average (25% of their size), mostly too low. That failed our check, as it did no better between like cases than predicting no change. A defect's shift of the barrier had the measured sign in 9 of 9 cases in HSE06, as a median over sites, though 7 of those medians were under 0.1 eV. No formation energy or size of a shift was checked. The cell is neutral, so any charge on the defect comes from the electrodes, whose Fermi level sets it. Every value is for this cell's 6.3 × 10¹³ defects per cm², with no correction to a lone defect. Inside the oxide that density favours smaller charges, lowers a positive defect's levels and raises a negative one's. No value has vibrations or temperature. The oxide's first layer at interface 1 is polarised the other way, which makes a head-to-head wall about 5 Å in, with an extra O atom. The Zr atoms at the head-to-head wall can trap electrons, which then count in the charge state of a defect beside them."], "members": [{"member": "3.1 Å from the electrode's outer plane at interface 1, in the orthorhombic Hf₀.₅Zr₀.₅O₂, where Hf163 had seven O", "note": "In LAK, r²SCAN and PBEsol the oxide's inner atoms hold a little charge at the Fermi level, in the tails of the electrode's states or in states of their own. The clean oxide has filled states of its own in its gap, 1.1 eV under the Fermi level in r²SCAN. With a free spin HSE06 makes a false magnet of this electrode (0.19 μB on its average atom), so its values here have no spin.", "HSE06": 0.86, "LAK": 0.69, "r²SCAN": 0.89, "PBEsol": 1.06}, {"member": "5.4 Å from the electrode's outer plane at interface 1, in the orthorhombic Hf₀.₅Zr₀.₅O₂, where Zr189 had seven O", "note": "Its charge state is −1 in HSE06, LAK and r²SCAN. In LAK and r²SCAN the oxide's inner atoms hold a little charge at the Fermi level, in the tails of the electrode's states or in states of their own. The clean oxide has filled states of its own in its gap, 1.1 eV under the Fermi level in r²SCAN. With a free spin HSE06 makes a false magnet of this electrode (0.19 μB on its average atom), so its values here have no spin.", "HSE06": 1.27, "LAK": 1.13, "r²SCAN": 1.31}, {"member": "7.8 Å from the electrode's outer plane at interface 1, in the orthorhombic Hf₀.₅Zr₀.₅O₂, where Hf234 had seven O", "note": "Its charge state is −1 in HSE06, LAK and r²SCAN. In LAK and r²SCAN the oxide's inner atoms hold a little charge at the Fermi level, in the tails of the electrode's states or in states of their own. The clean oxide has filled states of its own in its gap, 1.1 eV under the Fermi level in r²SCAN. With a free spin HSE06 makes a false magnet of this electrode (0.19 μB on its average atom), so its values here have no spin.", "HSE06": 1.11, "LAK": 0.92, "r²SCAN": 1.1}, {"member": "3.1 Å from the electrode's outer plane at interface 2, in the orthorhombic Hf₀.₅Zr₀.₅O₂, where Zr342 had six O", "note": "In LAK, r²SCAN and PBEsol the oxide's inner atoms hold a little charge at the Fermi level, in the tails of the electrode's states or in states of their own. The clean oxide has filled states of its own in its gap, 1.1 eV under the Fermi level in r²SCAN. With a free spin HSE06 makes a false magnet of this electrode (0.19 μB on its average atom), so its values here have no spin.", "HSE06": 0.64, "LAK": 0.53, "r²SCAN": 0.69, "PBEsol": 0.89}], "agreement": {"margin": 0.05, "all methods": {"on_each_member's_sign": {"agree": 4, "disagree": 0}, "on_each_pair's_order": {"agree": 6, "disagree": 0}}, "LAK against HSE06": {"on_each_member's_sign": {"agree": 4, "disagree": 0}, "on_each_pair's_order": {"agree": 6, "disagree": 0}, "mean_difference": -0.153, "mean_absolute_difference_as_percent_of_the_mean_size": 15.7, "mean_absolute_difference_in_changes_between_members_as_percent_of_their_mean_size": 12.6}, "r²SCAN against HSE06": {"on_each_member's_sign": {"agree": 4, "disagree": 0}, "on_each_pair's_order": {"agree": 6, "disagree": 0}, "mean_difference": 0.0275, "mean_absolute_difference_as_percent_of_the_mean_size": 3.4, "mean_absolute_difference_in_changes_between_members_as_percent_of_their_mean_size": 8.9}, "PBEsol against HSE06": {"on_each_member's_sign": {"agree": 2, "disagree": 0}, "on_each_pair's_order": {"agree": 1, "disagree": 0}, "mean_difference": 0.225, "mean_absolute_difference_as_percent_of_the_mean_size": 30.0, "mean_absolute_difference_in_changes_between_members_as_percent_of_their_mean_size": 22.7}}}, {"quantity": "the shift of the electron barrier at the nearer interface, in eV", "methods_and_checks": ["Plane-wave PAW DFT, with waves that fade out about a cutoff of 510 eV and end at 561, a shifted 2×2×1 k-mesh and 0.2 eV of Gaussian smearing, extrapolated to none. The meta-GGA r²SCAN relaxed all the atoms, and so did the screened hybrid HSE06 for a defect that was put over 3.5 Å into the oxide. The other values, with the meta-GGA LAK's and the GGA PBEsol's, are single points on r²SCAN's structures. Each functional's last run had a search for lower electronic states, and a free spin unless a note says otherwise. A hybrid gives the oxide the widest gap of these, and is the least suited to the metal. Against 10 measured barriers for electrons, in stacks with stoichiometric interfaces, HSE06 was 1.34 eV off on average (42% of their size), mostly too low. That failed our check, as it did no better between like cases than predicting no change. Against 8 measured barriers for electrons, in stacks with oxidised interfaces, HSE06 was 0.80 eV off on average (25% of their size), mostly too low. That failed our check, as it did no better between like cases than predicting no change. A defect's shift of the barrier had the measured sign in 9 of 9 cases in HSE06, as a median over sites, though 7 of those medians were under 0.1 eV. No formation energy or size of a shift was checked. The cell is neutral, so any charge on the defect comes from the electrodes, whose Fermi level sets it. Every value is for this cell's 6.3 × 10¹³ defects per cm², with no correction to a lone defect. Inside the oxide that density favours smaller charges, lowers a positive defect's levels and raises a negative one's. No value has vibrations or temperature. The oxide's first layer at interface 1 is polarised the other way, which makes a head-to-head wall about 5 Å in, with an extra O atom. The Zr atoms at the head-to-head wall can trap electrons, which then count in the charge state of a defect beside them."], "members": [{"member": "3.1 Å from the electrode's outer plane at interface 1, in the orthorhombic Hf₀.₅Zr₀.₅O₂, where Hf163 had seven O", "note": "In LAK, r²SCAN and PBEsol the oxide's inner atoms hold a little charge at the Fermi level, in the tails of the electrode's states or in states of their own. The clean oxide has filled states of its own in its gap, 1.1 eV under the Fermi level in r²SCAN. With a free spin HSE06 makes a false magnet of this electrode (0.19 μB on its average atom), so its values here have no spin.", "HSE06": 0.18, "LAK": 0.14, "r²SCAN": 0.14, "PBEsol": 0.11}, {"member": "3.1 Å from the electrode's outer plane at interface 2, in the orthorhombic Hf₀.₅Zr₀.₅O₂, where Zr342 had six O", "note": "In LAK, r²SCAN and PBEsol the oxide's inner atoms hold a little charge at the Fermi level, in the tails of the electrode's states or in states of their own. The clean oxide has filled states of its own in its gap, 1.1 eV under the Fermi level in r²SCAN. With a free spin HSE06 makes a false magnet of this electrode (0.19 μB on its average atom), so its values here have no spin.", "HSE06": 0.13, "LAK": 0.11, "r²SCAN": 0.11, "PBEsol": 0.09}], "agreement": {"margin": 0.02, "all methods": {"on_each_member's_sign": {"agree": 2, "disagree": 0}, "on_each_pair's_order": {"agree": 0, "disagree": 0, "too_close_to_tell": 1}}, "LAK against HSE06": {"on_each_member's_sign": {"agree": 2, "disagree": 0}, "on_each_pair's_order": {"agree": 1, "disagree": 0}, "mean_difference": -0.03, "mean_absolute_difference_as_percent_of_the_mean_size": 19.4, "mean_absolute_difference_in_changes_between_members_as_percent_of_their_mean_size": 40.0}, "r²SCAN against HSE06": {"on_each_member's_sign": {"agree": 2, "disagree": 0}, "on_each_pair's_order": {"agree": 1, "disagree": 0}, "mean_difference": -0.03, "mean_absolute_difference_as_percent_of_the_mean_size": 19.4, "mean_absolute_difference_in_changes_between_members_as_percent_of_their_mean_size": 40.0}, "PBEsol against HSE06": {"on_each_member's_sign": {"agree": 2, "disagree": 0}, "on_each_pair's_order": {"agree": 0, "disagree": 0, "too_close_to_tell": 1}, "mean_difference": -0.055, "mean_absolute_difference_as_percent_of_the_mean_size": 35.5, "mean_absolute_difference_in_changes_between_members_as_percent_of_their_mean_size": 60.0}}}]}